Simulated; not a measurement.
{"formula": "CdO", "space_group": "Fm-3m", "property": "sound speeds, the Debye temperature, and rough estimates of the thermal conductivity", "method": {"name": "Christoffel's equation for sound, starting from the crystal as relaxed in r²SCAN", "program": "VASP 6.6.1", "run_in": "r²SCAN", "by_quantity": ["Debye temperature, longitudinal speed of sound, transverse speed of sound: r²SCAN, from the elastic constants"], "in_general": "The elastic constants, from strained cells in the ground state's own method, give the speeds and the Debye temperature. Cahill's model gives the conductivity of a glass, and Slack's formula a rough one for the crystal, with no scattering calculated and the anharmonicity guessed from Poisson's ratio. In our test on 51 measured crystals, with r²SCAN's elastic constants, Slack's was typically off by a factor of 2.6, either way. The ground state's own program gives the stresses. Our own scripts fit the elastic constants to them, and apply the published formulas."}, "values": {"longitudinal_sound_speed_of_a_polycrystal_in_km/s": 5.19, "shear_sound_speed_of_a_polycrystal_in_km/s": 2.55, "Debye_mean_of_the_sound_speeds_in_km/s": 2.87, "highest_sound_speed_in_any_direction_in_km/s": 5.2, "lowest_sound_speed_in_any_direction_in_km/s": 2.54, "acoustic_impedance_of_a_polycrystal_in_MRayl": 42.5, "Debye_temperature_from_the_elastic_constants_in_K": 363, "least_lattice_thermal_conductivity_at_300_K_by_Cahill's_model_in_W/(m_K)": 0.92, "lattice_thermal_conductivity_at_300_K_by_Slack's_formula_in_W/(m_K)": null}, "structure": {"cell": {"a": 4.706}, "sites": [["Cd", "4a", 0, 0, 0], ["O", "4b", 0.5, 0.5, 0.5]], "relaxed_in": "r²SCAN", "starting_structure": "a measured one from the Crystallography Open Database"}, "notes_on_the_results": {"notes": ["Sound, from the elastic constants by VASP's r²SCAN: in a polycrystal 5.19 km/s lengthwise and 2.55 in shear, from a bulk modulus of 149 GPa, a shear modulus of 53.3 GPa and a density of 8.18 g/cm³. Its acoustic impedance is 42.5 MRayl.", "The three waves' speeds in km/s are 5.20, 2.54 and 2.54 along a. Over all directions they range from 2.54 to 5.20.", "Debye temperature: 363 K, from a mean speed of 2.87 km/s, which is over the single crystal's directions and weights the slowest waves most.", "Cahill's model gives 0.92 W/(m K) at 300 K for the conductivity that its lattice would have as a glass, which is roughly the least that it could have.", "In r²SCAN it is a metal, whose electrons carry and scatter heat, so Slack's estimate is left out."]}, "run_times": {"this_calculation": ["The learned potential PET-OMat, finite-difference Hessian to precondition DFT's relaxation, 2 runs (2 atoms): 1 s each on 4 vCPUs (AMD EPYC).", "VASP, r²SCAN relaxation in a fixed cell for the elastic constants, 2 runs (2 atoms, 25×25×25 k-mesh, 1 step): 2.5 to 2.9 min each on 16 vCPUs (AMD EPYC).", "Together these used 86 vCPU-minutes."]}}